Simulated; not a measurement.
{"formula": "Rb2Au3", "space_group": "Immm", "property": "orbital make-up of the electronic states", "method": {"name": "r²SCAN, with Löwdin's projections of the states", "program": "our DFT code", "known_error": "In our tests on 61 crystals, our DFT code and VASP agreed within 0.05 eV on a centre and 1 point on a share nine times in ten, but another choice of orbitals often changes a share by 10 to 60% of itself, and typically moves a centre by 0.1 eV, or by 0.3 for an early metal's d and 0.7 for a metal's p."}, "notes": ["Our DFT code projects the states on free atoms' orbitals, made orthogonal by Löwdin's method, and our own script averages over energy, so counts and shares are approximate.", "A shell's centre is the mean energy of the middle 80% of its filled states, over all its element's atoms, and its marks are the means around their 10% and 90% points. Its count includes its share of the bonds, so a formally empty shell has one too.", "Energies are from the Fermi level, and states are counted down to −12 eV, or −17 for Rb 4p. A shell may have gaps between its marks, so its centre is a mean and needn't be a level. Weight in a distant band can pull a mark far out, and the centre too.", "Densities of states are of both spins, and are converged to about 5%, except beside narrow peaks and in dips. Those at the Fermi level are averaged over about 0.1 eV, so beside a steep edge they take in its tail.", "The empty d shell of Rb isn't projected on, though those of Ca, Sr and Ba are. So the other atoms' figures take in part of that weight, and can read up to about a fifth higher than they would beside one of those three.", "These states are calculated without spin–orbit coupling, which would split Au 5d and Rb 4p."], "caution": "Some of these results are doubtful; see the notes after them.", "values": {"filled_shells": {"Rb 4p": {"electrons_per_atom": 6.0, "centre_eV": -12.52, "lower_mark_eV": -12.8, "upper_mark_eV": -12.3}, "Au 5d": {"electrons_per_atom": 9.8, "centre_eV": -4.03, "lower_mark_eV": -5.3, "upper_mark_eV": -2.8}}, "states_at_the_fermi_level_per_eV_per_atom": 0.19, "mean_states_per_eV_per_atom_in_ranges_from_the_fermi_level": {"−1.5 to 0 eV": 0.21, "−0.3 to 0 eV": 0.2, "0 to 0.3 eV": 0.2, "0 to 1.5 eV": 0.33}, "shares_at_the_fermi_level_percent": {"Au 5d": 12, "the rest": 88}, "states_at_the_fermi_level_per_eV_per_atom_of_its_element": {"Au 5d": 0.038}}, "structure": {"cell": {"a": 4.98, "b": 5.512, "c": 10.625}, "sites": [["Rb", "4i", 0, 0, 0.3036], ["Au", "2b", 0, 0.5, 0.5], ["Au", "4g", 0, 0.2527, 0]], "relaxed_in": "r²SCAN", "starting_structure": "a measured one from the Crystallography Open Database"}, "ground_state": {"method": "r²SCAN", "program": "our DFT code", "energy_above_hull_meV_per_atom": 0, "magnetic_order": "none"}, "notes_on_the_results": {"notes": ["Within 1.5 eV of the Fermi level the density of states, per eV and atom and averaged over about 0.1 eV, is highest (0.54) at +1.20 eV. Within 1.5 eV of the Fermi level it is lowest (0.18) at −0.70 eV.", "The rest of the states lies in shells that aren't named, such as most elements' outer s, or in no orbital, as between the atoms. At the Fermi level it is so large that the named shells are a poor description. Most metals' empty p shells aren't projected on, so their neighbours' counts and shares take in part of that weight."]}, "run_times": {"this_property": ["Our DFT code, r²SCAN single point with density of states (5 atoms, 8×8×8 k-mesh, 15×15×15 k-mesh for the density of states): 15 s on 16 vCPUs (AMD EPYC)."]}}